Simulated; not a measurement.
{"material": "amorphous Ge₂₆Se₄₀S₃₄", "family": "selector and phase-change alloys", "design": {"base": "Ge", "second": "S", "second_percent": 34, "third": "Se", "third_percent": 40, "fourth": null, "fourth_percent": 0}, "nominal_atomic_percent": {"Ge": 26.0, "S": 34.0, "Se": 40.0}, "method": "One cell of this glass, which learned potentials quenched from the melt and DFT then relaxed. One cell's values scatter about the glass's. The melts were cooled under a load, which was chosen to bring six trial glasses near their measured densities. So fast a quench leaves more disorder than a real glass has, and the composition may really crystallise or unmix. VASP then calculated the cells in r²SCAN+rVV10 at one k-point, without spin. A cell counts as relaxed if no force is over 0.15 eV/Å. A learned potential proposes how the ions follow a strain or a field, and directions in which it slides are pinned. That can leave one cell's modulus a fifth too high. The moduli are Voigt's averages, an upper bound. Neighbours are counted within 0.4 Å of the sum of their covalent radii but not across four-membered rings, and their means are over the atoms. The mean bond length averages each kind of bond's median. The formation energy is from the elements' crystals and molecules, whose runs had their own cutoff and k-meshes, with no correction. The electrons' responses are plain r²SCAN's. The spectrum is of independent electrons on a finer mesh, with the empty bands raised by HSE06's shift. Tauc's line is fitted where α is 100,000 to 400,000 per cm. The index is at 1550 nm, from that spectrum alone. The index leaves out the defects' absorption, below the Tauc gap or under 0.25 eV in r²SCAN. A nearly gapless cell's index can be a fifth from the others'.", "check_against_measurements": {"summary": "Against measurements on chalcogenide films and glasses, this method's mean error, and its root-mean-square error in a change, were: density 3% low and 4% (32 cases, and 1 with no value); Young's modulus 14% low and 20% (32 cases); index 7% high and 11% (18 cases); dielectric constant κ 4% high and 24% (8 cases, and 2 with no value); Tauc gap 22% low and 29% (27 cases). Over amorphous materials of all sorts, they were 1% high and 2% for 50 bond lengths, and 1% high and 13% for 53 coordination numbers. Between like materials the Tauc gap did no better than predicting no change. There were too few cases to judge dielectric constant κ. No formation energy or thermal conductivity was compared.", "properties": {"density": {"bar": "met", "least_change_taken_as_resolved": "10%"}, "Young's modulus": {"bar": "missed, with an error in a change of 20%, against a bar of 13% and 44% for predicting no change", "least_change_taken_as_resolved": "22%"}, "refractive index": {"bar": "missed, with an error in a change of 11%, against a bar of 3.5% and 22% for predicting no change", "least_change_taken_as_resolved": "13%"}, "mean bond length": {"bar": "missed, with an error in a change of 2.7% among films, against a bar of 2% and 22% for predicting no change", "least_change_taken_as_resolved": "4%"}, "mean coordination number": {"bar": "missed, with an error in a change of 13% (15% among films), against a bar of 10% and 69% for predicting no change", "least_change_taken_as_resolved": "17%"}}, "failed": {"Tauc gap, between like materials": "an error in a change of 29%, against a bar of 9% and 24% for predicting no change"}}, "atoms_in_the_cell": {"Ge": 26, "S": 34, "Se": 40}, "density_g_per_cm3": 3.556, "youngs_modulus_gpa": 17.32, "mean_coordination": 2.52, "mean_bond_length_angstrom": 2.3, "formation_energy_ev_per_atom": -0.187, "static_dielectric_constant": 6.895, "refractive_index": 2.289, "tauc_gap_ev": 2.007, "bulk_modulus_gpa": 12.857, "shear_modulus_gpa": 6.79, "electronic_dielectric_constant": 5.277, "hse06_gap_between_levels_at_gamma_ev": 2.333, "failures": [], "structure_from_the_learned_potential": {"cubic_cell_side_angstrom": 14.197, "positions_angstrom": {"Ge": [[11.752, 9.464, 13.435], [3.356, 12.383, 11.692], [6.581, 8.853, 3.134], [8.698, 4.675, 8.379], [11.17, 3.662, 3.528], [10.68, 13.083, 6.624], [9.426, 3.244, 0.776], [11.184, 5.726, 6.31], [8.794, 12.778, 9.818], [2.18, 11.799, 2.721], [11.894, 0.756, 1.17], [14.079, 12.279, 5.18], [5.913, 9.338, 5.996], [2.448, 10.19, 6.096], [0.128, 2.797, 9.769], [13.818, 7.917, 7.285], [9.303, 11.745, 12.519], [1.308, 6.336, 14.17], [6.984, 1.363, 8.595], [8.504, 9.022, 0.298], [4.449, 13.853, 0.648], [13.087, 11.053, 2.082], [1.765, 0.344, 10.339], [3.186, 3.792, 1.282], [6.455, 7.4, 8.948], [3.754, 7.589, 10.0]], "S": [[1.114, 13.46, 3.73], [13.351, 10.417, 4.227], [5.523, 7.58, 4.671], [4.271, 12.167, 2.124], [2.72, 9.964, 3.906], [11.994, 9.209, 1.437], [8.799, 13.805, 11.807], [4.489, 6.801, 8.013], [11.585, 3.627, 5.703], [4.546, 3.22, 13.792], [4.383, 10.436, 7.185], [3.294, 6.812, 13.22], [7.12, 13.324, 8.486], [9.296, 6.467, 5.408], [12.489, 1.012, 11.966], [5.651, 8.546, 10.658], [1.226, 11.838, 6.909], [1.377, 13.31, 12.177], [7.535, 5.739, 9.971], [6.73, 10.672, 4.429], [11.682, 5.527, 2.395], [5.122, 13.173, 12.834], [12.638, 13.836, 5.768], [8.368, 11.264, 0.279], [13.451, 1.085, 13.756], [1.774, 8.157, 6.772], [12.781, 7.055, 5.503], [9.881, 1.1, 0.319], [9.951, 8.204, 13.019], [1.947, 2.458, 11.043], [6.57, 8.11, 13.874], [12.932, 9.824, 8.073], [1.148, 4.184, 0.444], [4.046, 5.436, 2.534]], "Se": [[8.845, 3.401, 3.052], [5.51, 2.091, 10.311], [6.039, 1.897, 6.439], [7.944, 3.633, 13.138], [5.321, 9.208, 1.119], [8.775, 8.204, 2.502], [3.942, 2.687, 7.207], [10.138, 10.882, 5.882], [7.648, 8.857, 7.541], [7.914, 4.871, 6.118], [6.231, 0.981, 1.542], [6.599, 13.707, 3.4], [1.353, 7.696, 1.937], [11.437, 12.731, 1.969], [0.139, 0.688, 8.665], [9.12, 2.383, 8.899], [14.11, 6.424, 9.151], [11.678, 11.657, 12.579], [4.846, 3.916, 8.982], [12.722, 1.955, 3.011], [3.541, 13.21, 9.486], [3.253, 5.659, 11.318], [2.327, 0.737, 0.643], [9.326, 0.632, 5.684], [10.946, 13.323, 8.958], [10.769, 9.626, 7.779], [2.127, 9.324, 10.158], [0.907, 11.132, 0.845], [11.396, 4.59, 0.417], [13.634, 6.467, 12.726], [2.75, 1.917, 2.641], [2.127, 6.058, 3.425], [6.117, 4.839, 13.894], [13.553, 8.716, 12.108], [8.544, 10.56, 10.613], [10.856, 5.656, 8.638], [12.338, 3.046, 11.105], [0.408, 4.392, 8.018], [8.885, 13.63, 3.669], [3.093, 10.078, 12.184]]}}, "structure_relaxed_by_dft": {"cubic_cell_side_angstrom": 14.204, "positions_angstrom": {"Ge": [[11.721, 9.464, 13.496], [3.364, 12.446, 11.637], [6.554, 8.802, 3.165], [8.697, 4.622, 8.397], [11.216, 3.648, 3.543], [10.654, 13.071, 6.615], [9.448, 3.205, 0.796], [11.161, 5.718, 6.308], [8.807, 12.736, 9.832], [2.19, 11.839, 2.735], [11.966, 0.767, 1.157], [14.083, 12.27, 5.19], [5.92, 9.309, 6.039], [2.453, 10.154, 6.079], [0.138, 2.923, 9.844], [13.817, 7.965, 7.232], [9.288, 11.741, 12.568], [1.266, 6.381, 14.118], [7.032, 1.318, 8.614], [8.436, 9.034, 0.306], [4.432, 13.928, 0.655], [13.098, 11.054, 2.08], [1.738, 0.392, 10.313], [3.201, 3.848, 1.264], [6.449, 7.343, 8.95], [3.731, 7.55, 9.976]], "S": [[1.118, 13.488, 3.77], [13.39, 10.397, 4.223], [5.514, 7.537, 4.738], [4.276, 12.205, 2.106], [2.749, 9.978, 3.88], [11.99, 9.195, 1.483], [8.802, 13.794, 11.811], [4.495, 6.763, 7.979], [11.647, 3.626, 5.723], [4.524, 3.224, 13.751], [4.369, 10.397, 7.211], [3.25, 6.859, 13.167], [7.128, 13.273, 8.5], [9.238, 6.401, 5.411], [12.441, 1.065, 11.945], [5.633, 8.486, 10.672], [1.233, 11.798, 6.916], [1.352, 13.299, 12.115], [7.531, 5.697, 10.001], [6.747, 10.632, 4.455], [11.661, 5.524, 2.39], [5.1, 13.254, 12.833], [12.638, 13.82, 5.804], [8.327, 11.281, 0.324], [13.484, 1.012, 13.691], [1.764, 8.088, 6.638], [12.717, 7.099, 5.493], [9.949, 1.067, 0.307], [9.908, 8.225, 13.042], [1.932, 2.476, 11.126], [6.475, 8.156, 13.893], [12.951, 9.897, 7.999], [1.146, 4.232, 0.43], [4.064, 5.543, 2.453]], "Se": [[8.885, 3.313, 3.076], [5.61, 2.056, 10.379], [6.078, 1.878, 6.472], [7.935, 3.515, 13.172], [5.311, 9.282, 1.169], [8.723, 8.127, 2.485], [3.966, 2.576, 7.287], [10.132, 10.867, 5.85], [7.665, 8.821, 7.576], [7.914, 4.756, 6.132], [6.238, 0.995, 1.54], [6.695, 13.528, 3.259], [1.4, 7.824, 1.808], [11.506, 12.787, 2.09], [0.107, 0.858, 8.663], [9.18, 2.332, 8.892], [14.048, 6.589, 9.184], [11.665, 11.692, 12.712], [4.841, 3.847, 9.033], [12.807, 1.997, 2.987], [3.522, 13.297, 9.431], [3.244, 5.628, 11.319], [2.3, 0.793, 0.693], [9.313, 0.624, 5.686], [10.952, 13.285, 8.952], [10.78, 9.654, 7.761], [2.085, 9.26, 10.301], [0.914, 11.206, 0.841], [11.436, 4.527, 0.434], [13.619, 6.471, 12.638], [2.728, 2.005, 2.67], [2.142, 6.191, 3.317], [6.119, 4.805, 13.834], [13.498, 8.746, 12.119], [8.584, 10.518, 10.659], [10.823, 5.674, 8.641], [12.341, 3.145, 11.179], [0.516, 4.553, 8.138], [8.976, 13.638, 3.629], [3.258, 10.132, 12.144]]}}, "run_times": ["melt and quench on a learned NEP in LAMMPS, and an anneal on PET-MAD-S 1.6, 6 runs (100 atoms): 1,068 to 1,799 s each on 4 vCPUs (AMD EPYC).", "r²SCAN+rVV10 relaxation in VASP, 6 runs (100 atoms): 329 to 5,560 s each on 16 vCPUs (AMD EPYC, Intel Xeon).", "r²SCAN response to a field in VASP, 3 runs (100 atoms): 1,118 to 7,448 s each on 16 vCPUs (AMD EPYC, Intel Xeon).", "r²SCAN+rVV10 force constants in VASP, 3 runs (100 atoms): 742 to 913 s each on 16 vCPUs (AMD EPYC).", "r²SCAN+rVV10 elastic constants in VASP, 6 runs (100 atoms): 621 to 3,725 s each on 16 vCPUs (AMD EPYC, Intel Xeon).", "HSE06 levels in VASP, 4 runs (100 atoms): 135 to 2,240 s each on 16 vCPUs (AMD EPYC, Intel Xeon).", "r²SCAN optical spectrum in VASP, 4 runs (100 atoms): 505 to 996 s each on 16 vCPUs (Intel Xeon).", "r²SCAN response to a field in VASP, with no result: 152 s on 16 vCPUs (AMD EPYC)."]}